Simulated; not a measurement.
{"formula": "VWSi4", "space_group": "C2/m", "property": "electric field gradients and quadrupole couplings", "method": {"name": "r²SCAN", "program": "dft", "known_error": "In our tests on 74 crystals, 83 quadrupole couplings of various elements lay typically 10% from the measured ones, and within 25% four times in five, though small ones can be far off."}, "notes": ["The gradients are for atoms at rest. Vzz is the tensor's principal value of largest size. A coupling is the size of eQVzz/h, for the isotope's tabulated quadrupole moment Q (Stone, IAEA, INDC(NDS)-0833, 2021). A site's number counts its element's sites in the structure's order.", "Spin–orbit coupling is left out, which can move the gradients at and beside W. In our tests it moved some heavy elements' by next to nothing, and Bi's in Bi₂Se₃ by over half.", "We haven't compared a gradient at W with measurement, so the known error doesn't cover it."], "caution": "Some of these results are doubtful; see the notes after them.", "structure": {"cell": {"a": 8.392, "b": 3.174, "c": 6.318, "beta": 112.08}, "sites": [["V", "2a", 0, 0, 0], ["W", "2c", 0, 0, 0.5], ["Si", "4i", 0.3342, 0, 0.1608], ["Si", "4i", 0.3359, 0, 0.6745]], "relaxed_in": "r²SCAN", "starting_structure": "a calculated one from the Alexandria database"}, "values": {"sites": {"V": {"Vzz_1e21_V_per_m2": -2.44, "asymmetry": 0.13, "Vzz_axis": "towards a neighbouring Si", "isotope": "51V", "quadrupole_coupling_size_MHz": 3.07, "highest_NQR_line_MHz": 0.657}, "W": {"Vzz_1e21_V_per_m2": -15.2, "asymmetry": 0.14}, "Si1": {"Vzz_1e21_V_per_m2": -0.8, "asymmetry": 0.13}, "Si2": {"Vzz_1e21_V_per_m2": -1.12, "asymmetry": 0.05}}}, "ground_state": {"method": "r²SCAN", "program": "dft", "energy_above_hull_meV_per_atom": 27, "magnetic_order": "none"}, "notes_on_the_results": {"notes": ["By Löwdin's projections, V's d orbitals hold 4.23 electrons, and dxy + dx²−y² − (dxz + dyz)/2 − dz² is −0.08, with z along the axis of Vzz. These counts move charge from anions to cations, so they compare only between sites with like neighbours, and to about 0.03 electron. A positive imbalance makes Vzz more positive, but uneven p orbitals, which aren't counted, often outweigh it.", "At W, Si1 and Si2, a coarser mesh of k-points may change the gradient by up to a quarter, or by 0.04 × 10²¹ V/m² where it is small."]}, "run_times": {"this_property": ["r²SCAN single point with electric field gradients, 2 runs (6 atoms): 12 s (2,304 k-points) and 23 s (5,940 k-points) on 16 vCPUs (AMD EPYC).", "r²SCAN single point (6 atoms, 1,152 k-points): 18 s on 4 vCPUs (AMD EPYC).", "Together these used 11 vCPU-minutes."]}}